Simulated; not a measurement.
{"formula": "V2FeCo2", "space_group": "Cmc2_1", "property": "Bader charges", "method": {"name": "r²SCAN, with Bader's analysis of the density", "program": "our DFT code", "known_error": "In our tests on over 100 crystals, our DFT code's and VASP's mean charges of an element differed by 0.01 e in the median, and by about 0.3 e at most, in perchlorates, where our DFT code's match a calculation with all the electrons."}, "notes": ["Sites are numbered by element in the order of the structure's list, and are given only where an element's atoms differ by 0.05 e or more.", "A Bader charge is not an oxidation state: in a salt it's usually smaller, and in an alloy it also counts how the atoms share the space.", "Our own script averages the atoms' charges, and gives any maximum of the density on a bond between two like atoms of a non-metal or metalloid to those atoms.", "Electrons between the atoms, as in an electride, count as an atom's unless the density has a maximum there.", "The remaining notes are on the crystal's structure and ground state.", "r²SCAN puts the magnetic metals Cr, Fe and Co too low in energy beside many of their compounds, so one that has been made can seem unstable, most of all where that element is among its competing phases.", "r²SCAN can give a metal moments that are too large, or that the real one lacks, and can choose the wrong order."], "values": {"mean_charges_e": {"V": 0.91, "Fe": -0.53, "Co": -0.64}, "charges_of_unlike_sites_e": {"Co1": -0.83, "Co2": -0.46}, "mean_basin_volumes_Å3": {"V": 10.0, "Fe": 13.1, "Co": 13.0}}, "structure": {"cell": {"a": 4.092, "b": 11.913, "c": 4.857}, "sites": [["V", "4a", 0, 0.0863, 0], ["V", "4a", 0, 0.2961, 0.1779], ["Fe", "4a", 0, 0.1153, 0.4948], ["Co", "4a", 0, 0.3146, 0.6705], ["Co", "4a", 0, 0.4944, 0.3261]], "relaxed_in": "r²SCAN", "starting_structure": "a calculated one from the Alexandria database"}, "ground_state": {"method": "r²SCAN", "program": "our DFT code", "energy_above_hull_meV_per_atom": 218, "magnetic_order": "antiferromagnetic"}, "run_times": {"this_property": ["Our DFT code, r²SCAN single point with Bader charges (20 atoms, 378 k-points, spin-polarised): 2.0 min on 16 vCPUs (AMD EPYC)."]}}